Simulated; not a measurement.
{"formula": "Sr2IrC", "space_group": "Immm", "property": "optical response and colour of a metal", "method": {"name": "r²SCAN+rVV10", "program": "dft", "known_error": "In our tests on 21 metals, its reflectance near 633 nm missed the measured one by 4 percentage points in the median, but by 19 to 28 in copper, TiN and AuAl₂, and in an earlier test by 38 in VN."}, "notes": ["The spectrum is that of independent particles, without local fields or spin–orbit coupling. The free electrons' damping isn't calculated, but taken as 0.1 eV. The transitions between bands are smeared by 0.1 eV, and their lifetimes, which would smooth peaks and dips, are left out.", "A reflectance is a flat surface's at normal incidence, and the colour is that of its mirror reflection in daylight. They and ε are means over polarisations. The film is free-standing and has that mean ε, and the sunlight is AM1.5G. The sphere is far smaller than the wavelength, and a value for a range is a mean over photon energy.", "Local fields would change ε most for light polarised perpendicular to its layers.", "The lowest plasmon is taken as the first energy at which ε₁ rises through zero with an ε₂ under 2, or under 5 if that zero is sharp. The strongest peak of energy loss can lie far higher."], "structure": {"cell": {"a": 3.849, "b": 4.021, "c": 15.122}, "sites": [["Sr", "4i", 0, 0, 0.382], ["Ir", "2a", 0, 0, 0], ["C", "2b", 0, 0.5, 0.5]], "relaxed_in": "r²SCAN+rVV10", "starting_structure": "a calculated one from the Open Quantum Materials Database"}, "values": {"unscreened_plasma_energy_of_free_electrons_eV": 4.27, "least_unscreened_plasma_energy_over_polarisations_eV": 2.09, "polarisation_of_plasmon_and_onset": "along a", "lowest_plasmon_eV": 4.29, "interband_onset_eV": null, "width_of_clear_window_above_plasmon_eV": 0.0, "reflectance_percent": {"450 nm": 37, "550 nm": 39, "633 nm": 46, "650 nm": 48}, "permittivity_at_633_nm": {"ε1": -2.2, "ε2": 5.0}, "interband_ε2": {"0.5 eV": 9.1, "0.75 eV": 8.9, "1 eV": 13, "1.25 eV": 9.0, "1.5 eV": 6.2, "2 eV": 4.5, "3 eV": 4.3, "5 eV": 3.3}, "plasmonic_quality_−ε1/ε2_at_633_nm": 0.44, "colour_CIELAB": {"L*": 69, "a*": 3, "b*": 4, "C*": 5}, "sunlight_absorbed_by_an_opaque_piece_percent": 51, "daylight_through_a_10_nm_film_percent": 61, "width_of_hyperbolic_range_eV": 0.23, "absorption_of_a_small_sphere_in_water_um2_per_um3": {"400 to 700 nm": 36, "700 to 1350 nm": 8.9}, "mean_interband_ε2_from_800_to_2500_nm": 9.5}, "ground_state": {"method": "r²SCAN+rVV10", "program": "dft", "energy_above_hull_meV_per_atom": 16, "magnetic_order": "none"}, "notes_on_the_results": {"notes": ["The free electrons' plasma energy is 4.27 eV (6.7 along a, 2.4 along b and 2.1 along c). The plasmon is given for light polarised along a, where the crystal conducts best. With the transitions between bands, the lowest plasmon lies at 4.29 eV, where that polarisation's ε₁ rises through zero and ε₂, with the free electrons' part, is 2.2. With such a loss a zero counts only if its width is under a fifth of its energy, and this one's width is 0.83 eV. By axis, the lowest plasmons are: 4.29 eV along a, none under 8 eV (a zero at 0.66 eV is too damped) along b and 7.81 eV (a zero at 1.18 eV is too damped) along c.", "Up to 8 eV, the mean ε₂ of the transitions between bands has local peaks of 13 at 1.0 eV and 3.3 at 5.0 eV. For light polarised along a, the ε₂ of the transitions between bands is already over 1 at 0.3 eV, the lowest energy that is looked at, so no onset is given. It is over 1 at the plasmon, so no clear window, in which it would stay under 1, opens there.", "At 633 nm, by axis, ε is −8.2 + 3.8i along a, 0.27 + 3.8i along b and 1.3 + 7.4i along c. Depending on the polarisation, it reflects 77% along a, 25% along b and 34% along c, a contrast of 52 points.", "Between 0.5 and 5 eV, a small sphere of it in water absorbs with its most prominent peak at 3.84 eV, where its cross-section for each volume is 58 μm² per μm³ and ε is −1.8 + 3.1i for the polarisation that absorbs most. The sphere's plasmon needs ε₁ near −3.5 and a small ε₂.", "From 1.33 eV to 1.56 eV the crystal is hyperbolic: ε₁ is negative for one polarisation and positive for another, and in both larger in size than ε₂. The loss matters least at 1.44 eV, where ε is −19 + 5.6i along a, −5.6 + 13i along b and 6.6 + 3.9i along c. Its lower end is set by the positive ε₁, and just beyond it ε is 3.1 + 3.3i along c. Its upper end is set by the positive ε₁, and just beyond it ε is 8.0 + 8.1i along c."]}, "run_times": {"this_property": ["r²SCAN+rVV10 single point with independent-particle optics (4 atoms, 512 k-points, 70 bands, k·p interpolation between the k-points): 77 s on 4 vCPUs (Intel Xeon)."]}}